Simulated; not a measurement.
{"formula": "SrCr2PaO8", "space_group": "I-4m2", "property": "relaxed structure and formation energy", "method": {"name": "r²SCAN+U (U = 1 eV on Cr)", "program": "dft", "known_error": "On oxides and halides with a U in our tests, it missed measured formation enthalpies by 0.03 eV per atom and volumes by 1% on average."}, "notes": ["A learned potential took the relaxation's first steps, and DFT finished it. No distortion of lower symmetry was looked for, except any that an order of spins or orbitals brings, so the crystal may be unstable against one.", "The values with spin–orbit coupling rest on a further run, with no atom moved and the spins started along c. All the others leave it out. With Pa to Cm we haven't tested the coupling's effect on the formation energy against measurement, and it can differ much between functionals and between programs.", "The hull is built from a list of measured and predicted phases of these elements, in the same method. Most of those were relaxed by a learned potential and then loosely by DFT, which in a few left the potential's cell as it was.", "The energies of the metals with a U, and of O₂, F₂ and Cl₂, each have a shift that is fitted to measured formation enthalpies.", "A label such as Cr1 counts that element's sites, in the structure's order.", "Our list of phases has no other structure of this formula, so none was compared.", "Few compounds of Pa have been made, so a missing competing phase is likelier than usual.", "Protactinium has no stable isotope, so this crystal is radioactive.", "r²SCAN+U can choose the wrong magnetic order, or give one to a crystal that really has none."], "caution": "Some of these results are doubtful; see the notes after them.", "structure": {"cell": {"a": 7.209, "c": 6.405}, "sites": [["Sr", "2a", 0, 0, 0], ["Cr", "2b", 0, 0, 0.5], ["Cr", "2c", 0, 0.5, 0.25], ["Pa", "2d", 0, 0.5, 0.75], ["O", "8i", 0.1982, 0, 0.3354], ["O", "8i", 0.3289, 0, 0.93]], "relaxed_in": "r²SCAN+U (U = 1 eV on Cr)", "before_relaxation": {"source": "a calculated one from the Alexandria database", "space_group": "I-4m2", "cell": {"a": 7.29, "c": 6.475}, "sites": [["Sr", "2a", 0, 0, 0], ["Cr", "2b", 0, 0, 0.5], ["Cr", "2c", 0, 0.5, 0.25], ["Pa", "2d", 0, 0.5, 0.75], ["O", "8i", 0.2001, 0, 0.3337], ["O", "8i", 0.3288, 0, 0.9323]]}}, "values": {"formation_energy_eV_per_atom": -2.738, "energy_above_hull_meV_per_atom": 154, "band_gap_eV": 0.4, "gap_is_direct": true, "least_direct_gap_eV": 0.4, "density_g_per_cm3": 5.49, "volume_Å3_per_atom": 13.87, "magnetic_order": "ferrimagnetic", "kind_of_order_is_decided_in_this_method": false, "net_moment_μB_per_formula_unit": 1.0, "formation_energy_with_spin_orbit_eV_per_atom": -2.745, "band_gap_with_spin_orbit_eV": 0.4, "dimensions_of_bonding": 3, "is_polar": false, "nearest_neighbours_Å": {"Cr–O": 1.69, "Pa–O": 2.24, "Sr–O": 2.41}, "neighbours": {"Sr": "8 O (4 at 2.41 and 4 at 2.58 Å)", "Cr1": "4 O at 1.78 Å [CrO₄ tetrahedron]", "Cr2": "4 O at 1.69 Å [CrO₄ tetrahedron, angles 94 to 118°]", "Pa": "8 O (4 at 2.24 and 4 at 2.39 Å) [distorted PaO₈ triangular dodecahedron]", "O1": "1 Cr at 1.78 Å, 1 Pa at 2.24 Å and 1 Sr at 2.58 Å", "O2": "1 Cr at 1.69 Å, 1 Pa at 2.39 Å and 1 Sr at 2.41 Å"}, "shortest_distances_of_other_pairs_Å": {"Sr–Cr": 3.2, "Cr–Pa": 3.2, "Sr–Pa": 3.94, "Cr–Cr": 3.94}, "lowest_mixture_of_other_formulas": [{"formula": "CrPaO4", "space_group": "Pbcn", "share_of_atoms": 0.5, "formation_energy_eV_per_atom": -3.303, "structure_is_by_analogy": true}, {"formula": "SrCrO4", "space_group": "P2_1/c", "share_of_atoms": 0.5, "formation_energy_eV_per_atom": -2.479, "structure_is_from": "the Materials Project"}], "energy_above_that_mixture_meV_per_atom": 154}, "notes_on_the_results": {"notes": ["Through its 8 O, Sr shares edges with 2 Cr and 4 Pa, and corners with 4 Cr. Through its 4 O, Cr1 shares edges with 2 Sr, and corners with 4 Pa. Through its 4 O, Cr2 shares edges with 2 Pa, and corners with 4 Sr. Through its 8 O, Pa shares edges with 4 Sr and 2 Cr, and corners with 4 Cr.", "The formation energy is relative to fcc Sr (ferromagnetic in r²SCAN, unlike the real metal; the moments lower that metal by about 8 meV per Sr atom), Cr's fitted energy, tetragonal Pa and O₂'s fitted energy.", "The magnetic order is undecided, since the lowest states are too close to rank with confidence.", "The gap depends on the order: in r²SCAN+U and on the same k-points, another state, with opposed spins and no net moment, has a gap that is 0.30 eV wider.", "Occupations of the d shells' natural orbitals, out of 1 for each spin, with U = 1 eV on Cr: Cr1, majority 0.96, 0.95, 0.36 × 3 and minority 0.29 × 3, 0.20, 0.19; Cr2, majority 0.95, 0.44 × 2, 0.38, 0.35 and minority 0.40 × 2, 0.34, 0.32, 0.27.", "The electrons with a U may settle in several states, and this is the lowest that a search found in this cell.", "The band gap is direct, at the zone-boundary point k = (1, 0, 0). Both edges of the gap belong to the minority spin. Here k is in the reciprocal axes of the conventional cell.", "Spin–orbit coupling changes the gap by at most a third, and on average narrows the direct gaps by under a third of the least one, so the bands are taken not to be inverted by it.", "In our tests on oxides of tetravalent or pentavalent Cr, so narrow a gap in r²SCAN with a U was typically a quarter of HSE06's. So it may be several times too narrow, though the only one that we could set against measurement was too wide."]}, "run_times": {"relaxation_and_ground_state": ["The learned potential PET-OMat, first guess at the structure, which DFT may not use (12 atoms): 10 s on 4 vCPUs (Intel Xeon).", "r²SCAN+U single point, 19 runs: from 8 s (12 atoms, 5×5×5 k-mesh, light settings) to 73 s (12 atoms, 6×6×6 k-mesh, spin-polarised) on 4 vCPUs, summing to 7.7 min.", "r²SCAN+U single point, 8 runs (spin-polarised): from 28 s (24 atoms, 48 k-points, light settings) to 1.7 min (24 atoms, 108 k-points) on 16 vCPUs (Intel Xeon), summing to 9.3 min.", "r²SCAN+U search for the lowest filling of the orbitals, 2 runs (12 atoms, 3×3×3 k-mesh, spin-polarised, light settings): 6 to 22 s each on 4 vCPUs (AMD EPYC).", "r²SCAN+U relaxation (12 atoms, 5×5×5 k-mesh, spin-polarised, 6 steps): 69 s on 16 vCPUs (Intel Xeon).", "r²SCAN+U single point with band energies, 2 runs (12 atoms, 6×6×6 k-mesh, spin-polarised): 19 s (bands at 33 k-points) and 30 s (bands at 95 k-points) on 16 vCPUs (Intel Xeon).", "r²SCAN+U single point with band energies, 2 runs (12 atoms, spin-polarised): 20 s (4×4×4 k-mesh, bands at 10 k-points) and 32 s (6×6×6 k-mesh, bands at 14 k-points) on 4 vCPUs (AMD EPYC).", "r²SCAN+U+SOC single point with band energies, 2 runs (12 atoms, 4×4×4 k-mesh): 39 s (bands at 10 k-points) and 61 s (with a search for the band edges over many further k-points) on 16 vCPUs.", "Together these used 4.1 vCPU-hours."]}}